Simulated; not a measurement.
{"formula": "Ba4Sn3VO12", "space_group": "I4/mmm", "property": "refractive index and optical absorption", "method": {"name": "r²SCAN+U by independent particles, moved to HSE06's gap, without excitons, local fields, phonons or spin–orbit coupling", "program": "dft", "known_error": "We have no test on magnets, and in our tests on 54 other crystals with direct gaps over 1.2 eV, it missed the refractive index measured below the gap by 3% on average."}, "notes": ["The onsets share the error of HSE06's gap. In our tests on seven magnetic oxides of Ti or V, HSE06's gap was 0.9 to 2.2 eV wider than the measured one.", "Coordinates of k are in the reciprocal axes of the conventional cell.", "The remaining notes are on the crystal's structure and ground state.", "r²SCAN+U can choose the wrong magnetic order, or give one to a crystal that really has none.", "A U can give moments to a compound with one d electron that really has none, as it does the metal SrVO₃, and VO₂, whose ions really pair.", "With a U, an order of the d orbitals can distort a crystal far more than it really does."], "caution": "Some of these results are doubtful; see the notes after them.", "structure": {"cell": {"a": 8.209, "c": 8.122}, "sites": [["Ba", "8f", 0.25, 0.25, 0.25], ["Sn", "2a", 0, 0, 0], ["Sn", "4c", 0, 0.5, 0], ["V", "2b", 0, 0, 0.5], ["O", "4d", 0, 0.5, 0.25], ["O", "4e", 0, 0, 0.265], ["O", "8i", 0.2476, 0, 0], ["O", "8j", 0.2535, 0.5, 0]], "relaxed_in": "r²SCAN+U (U = 1 eV on V)", "starting_structure": "a calculated one from the Alexandria database"}, "values": {"refractive_index_at_long_wavelengths": 2.03, "electronic_permittivity": 4.12, "refractive_index_at_589_nm": 2.08, "refractive_index_at_589_nm_by_polarisation": {"across c": 2.06, "along c": 2.11}, "birefringence_at_long_wavelengths": 0.047, "birefringence_at_589_nm": 0.055, "abbe_number": 31, "onset_of_direct_absorption_at_1_per_μm_eV": 4.22, "onset_above_band_gap_eV": 1.37, "onset_of_direct_absorption_at_10_per_μm_eV": 4.38, "direct_absorption_at_589_nm_per_μm": 0, "efficiency_of_an_ideal_solar_cell_0.5_μm_thick_by_direct_absorption_percent": 0.0}, "ground_state": {"method": "r²SCAN+U", "program": "dft", "energy_above_hull_meV_per_atom": 49, "magnetic_order": "ferromagnetic", "kind_of_order_is_decided_in_this_method": false}, "notes_on_the_results": {"notes": ["Every transition is moved up by 1.64 eV, which makes the least direct gap 3.00 eV, as in HSE06. The band gap in HSE06 is 2.85 eV, and without phonons nothing is absorbed between the two. The calculated cell is nearly 4 copies of a smaller one, whose bands it folds together, so the least direct gap here may be an indirect gap of that smaller cell.", "The transition across r²SCAN+U's least direct gap, at the zone-boundary point k = (0.5, 0, 0.5) in this cell's folded zone, is forbidden or nearly so: its Kane energy 2|p|²/m is under 0.01 eV. No transition at that point up to 3.0 eV higher has a mean Kane energy of 1 eV.", "Direct absorption that is under 1 per μm, but can still matter in a thick piece, begins at the least direct gap of 3.00 eV.", "The polarisations' onsets lie close together: their spread, from where one reaches 1 per μm to where all do, is 0.01 eV.", "Up to 10 eV, the mean ε₂, smoothed by 0.1 eV, has a peak of 3.9 at 6.4 eV.", "Sunlight (AM1.5G) offers 2.7 mA/cm² above the band gap of 2.85 eV, of which a film 500 nm thick on a mirror, with no reflection at its front, absorbs 0.0 by direct transitions. With only the radiative loss of a perfect absorber with that gap, a film's efficiency would be 0.0%. That is as uncertain as the absorption near the edge.", "The shift exceeds the gap that it corrects, so the strength of the absorption near the edge is uncertain. Where that absorption is strong, the index is uncertain too, even at long wavelengths. In a magnet one shift for all transitions is crude, and those within an ion's own shell, which colour many such crystals, are missing.", "The remaining notes are on the crystal's structure and ground state.", "The crystal's relaxation began in space group Im-3m with 20 atoms in the primitive cell, and didn't keep that symmetry.", "The magnetic order is undecided, since the lowest states are too close to rank with confidence. The spins lie 7.1 Å or more apart and hardly couple, so they would be paramagnetic at all but the lowest temperatures.", "The gap depends on the order: in r²SCAN+U and on the same k-points, another state, with opposed spins and no net moment, has a gap that is 0.08 eV wider."]}, "run_times": {"this_property": ["HSE06 single point with band energies (20 atoms, 3×3×3 k-mesh, bands at 4 k-points, spin-polarised): 31 s on 16 vCPUs (AMD EPYC).", "r²SCAN+U single point with independent-particle optics (20 atoms, 6×6×6 k-mesh, 169 bands, k·p interpolation between the k-points, spin-polarised): 48 s on 16 vCPUs (AMD EPYC).", "r²SCAN+U single point with independent-particle optics (20 atoms, 6×6×6 k-mesh, 1 k-point for the optics, 51 empty bands, spin-polarised): 35 s on 16 vCPUs (AMD EPYC).", "Together these used 30 vCPU-minutes."]}}